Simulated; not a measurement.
{"formula": "Y2Co5Ga2", "space_group": "R-3m", "property": "orbital make-up of the electronic states", "method": {"name": "r²SCAN, with Löwdin's projections of the states", "program": "our DFT code", "known_error": "In our tests on 61 crystals, our DFT code and VASP agreed within 0.05 eV on a centre and 1 point on a share nine times in ten, but another choice of orbitals often changes a share by 10 to 60% of itself, and typically moves a centre by 0.1 eV, or by 0.3 for an early metal's d and 0.7 for a metal's p."}, "notes": ["Our DFT code projects the states on free atoms' orbitals, made orthogonal by Löwdin's method, and our own script averages over energy, so counts and shares are approximate.", "A shell's centre is the mean energy of the middle 80% of its filled states, over all its element's atoms, and its marks are the means around their 10% and 90% points. Its count includes its share of the bonds, so a formally empty shell has one too.", "Energies are from the Fermi level, and states are counted down to −12 eV, or −17 for Y 4d, Ga 4s and Ga 4p. A shell may have gaps between its marks, so its centre is a mean and needn't be a level. Weight in a distant band can pull a mark far out, and the centre too.", "Densities of states are of both spins, and are converged to about 5%, except beside narrow peaks and in dips. Those at the Fermi level are averaged over about 0.1 eV, so beside a steep edge they take in its tail.", "The rest of the states lies in shells that aren't named, such as most elements' outer s, or in no orbital, as between the atoms. Most metals' empty p shells aren't projected on, so their neighbours' counts and shares take in part of that weight.", "The d shell of Y is wide enough to take in part of the neighbours' states, so its weight in the filled states and at the Fermi level can be too high.", "The remaining notes are on the crystal's structure and ground state.", "r²SCAN puts the magnetic metals Cr, Fe and Co too low in energy beside many of their compounds, so one that has been made can seem unstable, most of all where that element is among its competing phases.", "r²SCAN can give a metal moments that are too large, or that the real one lacks, and can choose the wrong order."], "structure": {"cell": {"a": 5.169, "c": 35.074}, "sites": [["Y", "6c", 0, 0, 0.3524], ["Y", "6c", 0, 0, 0.4509], ["Co", "3a", 0, 0, 0], ["Co", "9d", 0.5, 0, 0.5], ["Co", "18h", 0.1658, 0.8342, 0.9447], ["Ga", "6c", 0, 0, 0.1116], ["Ga", "6c", 0, 0, 0.2229]], "relaxed_in": "r²SCAN", "starting_structure": "a guess, made by putting other elements into another crystal's structure, and relaxing or resizing it with learned potentials"}, "values": {"filled_shells": {"Y 4d": {"electrons_per_atom": 2.3, "centre_eV": -2.31, "lower_mark_eV": -5.5, "upper_mark_eV": -0.5}, "Co 3d": {"electrons_per_atom": 7.8, "centre_eV": -2.18, "lower_mark_eV": -3.8, "upper_mark_eV": -0.7}, "Ga 4s": {"electrons_per_atom": 1.2, "centre_eV": -7.09, "lower_mark_eV": -9.3, "upper_mark_eV": -2.8}, "Ga 4p": {"electrons_per_atom": 2.5, "centre_eV": -3.39, "lower_mark_eV": -6.9, "upper_mark_eV": -0.9}}, "states_at_the_fermi_level_per_eV_per_atom": 0.6, "mean_states_per_eV_per_atom_in_ranges_from_the_fermi_level": {"−1.5 to 0 eV": 1.08, "−0.3 to 0 eV": 0.82, "0 to 0.3 eV": 0.55, "0 to 1.5 eV": 0.77}, "shares_at_the_fermi_level_percent": {"Co 3d": 65, "Y 4d": 14, "Ga 4p": 8, "Ga 4s": 1, "the rest": 11}, "states_at_the_fermi_level_per_eV_per_atom_of_its_element": {"Y 4d": 0.39, "Co 3d": 0.71, "Ga 4s": 0.032, "Ga 4p": 0.22}}, "ground_state": {"method": "r²SCAN", "program": "our DFT code", "energy_above_hull_meV_per_atom": 83, "magnetic_order": "ferrimagnetic"}, "notes_on_the_results": {"notes": ["Within 1.5 eV of the Fermi level the density of states, per eV and atom and averaged over about 0.1 eV, is highest (1.74) at −1.45 eV. Within 1.5 eV of the Fermi level it is lowest (0.51) at +0.20 eV."]}, "run_times": {"this_property": ["Our DFT code, r²SCAN single point with density of states (18 atoms, 8×8×8 k-mesh, 15×15×15 k-mesh for the density of states, spin-polarised): 4.8 min on 16 vCPUs (AMD EPYC)."]}}